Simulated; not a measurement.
{"formula": "AlTi2V2N3", "space_group": "P6_3/mmc", "property": "electric field gradients and quadrupole couplings", "method": {"name": "r²SCAN", "program": "dft", "known_error": "In our tests on 74 crystals, none a known magnet or with a U, 83 quadrupole couplings lay typically 10% from the measured ones, but small ones can be far off, and in four salts with nearly degenerate d orbitals Fe's Mössbauer splittings were mostly 1.6 to 3 times too large."}, "notes": ["The gradients are for atoms at rest. Vzz is the tensor's principal value of largest size. A coupling is the size of eQVzz/h, for the isotope's tabulated quadrupole moment Q (Stone, IAEA, INDC(NDS)-0833, 2021). A site's number counts its element's sites in the structure's order.", "The gradients are those of the magnetic state, whose order, uneven filling of the orbitals or slight distortion can give a site a gradient or an asymmetry that the structure's symmetry forbids. Where it makes a site's atoms differ, the largest is given. An NQR line leaves out the hyperfine field of that order, which would split it.", "The remaining notes are on the crystal's structure and ground state.", "r²SCAN can give a metal moments that are too large, or that the real one lacks, and can choose the wrong order."], "caution": "Some of these results are doubtful; see the notes after them.", "values": {"sites": {"Al": {"Vzz_1e21_V_per_m2": -4.24, "asymmetry": 0.05, "Vzz_axis": "along c", "isotope": "27Al", "quadrupole_coupling_size_MHz": 15.0, "highest_NQR_line_MHz": 4.5}, "Ti": {"Vzz_1e21_V_per_m2": -0.41, "asymmetry": 0.69, "isotope": "49Ti", "quadrupole_coupling_size_MHz": 2.44, "highest_NQR_line_MHz": 0.496}, "V": {"Vzz_1e21_V_per_m2": -0.95, "asymmetry": 0.22, "isotope": "51V", "quadrupole_coupling_size_MHz": 1.2, "highest_NQR_line_MHz": 0.255}, "N1": {"Vzz_1e21_V_per_m2": -0.24, "asymmetry": 0.98, "isotope": "14N", "quadrupole_coupling_size_MHz": 0.12, "highest_NQR_line_MHz": 0.119}, "N2": {"Vzz_1e21_V_per_m2": 0.22, "asymmetry": 0.57, "isotope": "14N", "quadrupole_coupling_size_MHz": 0.109, "highest_NQR_line_MHz": 0.098}}}, "structure": {"cell": {"a": 2.946, "c": 22.895}, "sites": [["Al", "2c", "1/3", "2/3", 0.25], ["Ti", "4f", "1/3", "2/3", 0.0557], ["V", "4e", 0, 0, 0.1548], ["N", "2a", 0, 0, 0], ["N", "4f", "1/3", "2/3", 0.6078]], "relaxed_in": "r²SCAN", "starting_structure": "a calculated one, made by putting other elements into a structure from the Materials Project or the Crystallography Open Database and relaxing it with the learned potential PET-OMat"}, "ground_state": {"method": "r²SCAN", "program": "dft", "energy_above_hull_meV_per_atom": 11, "magnetic_order": "antiferromagnetic"}, "notes_on_the_results": {"notes": ["By Löwdin's projections, Al's p orbital along the axis of Vzz holds 1.05 electrons, and the two across it 0.68 each on average. These counts move charge from anions to cations, so they compare only between sites with like neighbours, and to about 0.03 electron. In our tests such counts followed large changes of a gradient, but not always those of about 10%.", "At Ti, V, N1 and N2, a coarser mesh of k-points may change the gradient by up to a quarter, or by 0.04 × 10²¹ V/m² where it is small.", "Where the asymmetry is near 1, Vzz's sign and axis say little.", "The remaining notes are on the crystal's structure and ground state.", "In its magnetic order, a distortion shifts atoms by up to 0.02 Å, which is averaged out in the structure that is given."]}, "run_times": {"this_property": ["r²SCAN single point with electric field gradients, 2 runs (32 atoms, spin-polarised): 43 s (140 k-points) and 56 s (300 k-points) on 16 vCPUs (AMD EPYC).", "r²SCAN single point (32 atoms, 280 k-points, spin-polarised): 76 s on 16 vCPUs (AMD EPYC).", "Together these used 47 vCPU-minutes."]}}